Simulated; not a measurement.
{"fragment": "CHCHC(CHC)CHCH", "formula": "C7H5", "face": "Co(0001)", "about": "Part of a network of reactions for the thermal atomic layer deposition of Co on itself. The slab was cut from the crystal at rev-vdW-DF2's lattice (a = 2.478, c = 4.003 Å), and is 6.0 Å thick, with its lowest 50% of atoms held. It's a magnet in rev-vdW-DF2, with up to 1.7 μB on an atom, and the learned potentials that proposed its structures take no spin. In rev-vdW-DF2's tests of this slab with Cl, CO and an adatom, a finer k-mesh than the energies' moved an energy of adsorption by up to 0.02 eV (1.2%), a wider cell (where the site was the same) by 0.01 eV (0.7%), and more held layers by 0.02 eV (0.9%), where the percentages are of those energies' mean size. r²SCAN+rVV10 makes the clean slab a stronger magnet than rev-vdW-DF2 does (1.80 μB an atom against 1.67), and can stand apart on it: counted from CH₄ and H₂, it puts a C atom 0.67 eV higher, against at most 0.13 on the pure metals without spin.", "method": "Plane-wave PAW DFT. rev-vdW-DF2 made the structures and vibrations, from starts that learned potentials proposed, and r²SCAN+rVV10, optB88-vdW and RPBE are single points on those structures. optB88-vdW is close kin to rev-vdW-DF2, so their agreement shows little, and RPBE has no dispersion, so it binds large fragments too weakly. A star marks what is adsorbed. Each fragment is alone in its cell on a clean face, where a film that grows is crowded and rough. Energies are electronic, with no zero-point energy unless they say so. The slab is Co64, with its lowest 32 atoms held, in a cell of 0.85 nm² by 22.5 Å, with a dipole correction. Its k-mesh is 2×2 shifted for structures and 3×3 shifted for energies, which are extrapolated from a Gaussian smearing of 0.2 eV. Each energy had a search for lower electronic states. rev-vdW-DF2's also tested for a magnet, and the other methods have spin only where it found one. Free molecules and solids were relaxed in rev-vdW-DF2 too, in cells and meshes of their own, and each method has one cutoff for them and the slab. Atoms count as bonded within 1.22 times the sum of their covalent radii plus 0.1 Å, and hollows of different stacking aren't told apart. Wavenumbers are with the slab held still, so by the reduced mass the stretch of a bond to one of its atoms is too low, by up to about half where that atom is much the lighter.", "search": "The learned potential PET-MAD relaxed 112 starts, which were made by docking it at random sites. It then tried 96 changes to the lowest. Another learned potential relaxed 144 more starts. DFT relaxed 4 of the proposed structures.", "known_errors": ["Against 9 binding energies of H, O and small molecules on Ru, Rh and Ir, derived from measurements, the mean absolute error was 0.33 eV (29% of the mean size) in rev-vdW-DF2, 0.49 (43%) in r²SCAN+rVV10, 0.33 (29%) in optB88-vdW and 0.29 (25%) in RPBE. In rev-vdW-DF2, all of them were too strong. RPBE's error is mostly that of NH₃ and two alkanes, which it binds too weakly or not at all. In rev-vdW-DF2, 7 differences between them of over 0.2 eV (0.61 on average) were 25% off, and 100% had the right sign. So rev-vdW-DF2 missed our pass mark (0.2 eV and 25%, with differences under 50% off and 85% right in sign). Trends between faces are barely tested. No measured case had a halogen, a precursor or a large ligand, or was on Mo or a compound.", "A random 75 early fragments were searched again, about three times as hard and from another seed. In rev-vdW-DF2 that found a state over 0.1 eV lower (3% of a mean formation energy) in 6 of them, by at most 0.8 eV. The larger ones among them had had about 50 to 65 starts on PET-MAD, where later ones have 112."], "first_starts_that_became_something_else_on_PET-MAD": {"cyclo[C(CHCH)CHCCHCH]*": 7, "CHCHC(CCH)CHC* + H*": 3, "CHCHC(CHC)CHC* + H*": 3, "cyclo[C(CHC)CHCHCHCH]*": 2}, "formation_energy_eV": {"reaction": "7 CH4(g) → CHCHC(CHC)CHCH* + 11.5 H2(g)", "rev-vdW-DF2": 7.16, "r²SCAN+rVV10": 8.53, "optB88-vdW": 7.44, "RPBE": 10.22, "range": "3.06 eV, 37% of their mean size (1.37 eV without RPBE)", "signs": "agree"}, "in_rev-vdW-DF2": {"bonded": "C to 3 Co (×3); C to 1 Co (×4)", "bonds_to_the_slab_Å": {"C1–Co(s)": [1.82, 1.86, 1.96], "C2–Co(s)": [2.01], "C4–Co(s)": [2.34], "C5–Co(s)": [2.08], "C7–Co(s)": [1.95, 2.04, 2.1], "C9–Co(s)": [2.04], "C11–Co(s)": [1.93, 2.04, 2.04]}, "own_bonds_Å": {"C1–C2": 1.42, "C2–C4": 1.45, "C4–C5": 1.46, "C5–C7": 1.43, "C4–C9": 1.46, "C9–C11": 1.43}, "bader_charge_e": -1.5, "bader_charges_e": {"C1": -0.47, "C2": -0.1, "C4": -0.07, "C5": -0.1, "C7": -0.43, "C9": -0.11, "C11": -0.4}, "work_function_eV": {"clean": 5.21, "with_it": 4.37}, "d_band_centre_of_the_bonded_atoms_when_clean_eV": -1.39, "moment_of_the_cell_μB": {"clean": 106.89, "with_it": 102.37}, "largest_move_of_a_slab_atom_Å": 0.2, "wavenumbers_cm-1": "181 213 279 307 336 396 401 420 459 471 499 515 549 593 677 701 717 764 793 821 848 1046 1050 1119 1162 1169 1183 1263 1282 1339 1371 2602 2624 3005 3015 3034", "poses_and_their_eV_above_it_on_the_structures_mesh": [["C to 3 Co (×3); C to 1 Co (×4)", 0.0], ["C to 3 Co (×3); C to 1 Co (×3)", 0.1], ["C to 3 Co (×3); C to 1 Co (×3)", 0.11], ["C to 3 Co (×3); C to 1 Co (×3)", 0.22]], "structure_Å": "C1 0.00 0.00 1.22; C2 1.08 -0.57 1.94; H3 1.83 0.03 2.47; C4 1.18 -2.01 1.97; C5 2.47 -2.68 2.12; H6 2.53 -3.54 2.79; C7 3.65 -2.19 1.47; H8 4.59 -2.64 1.92; C9 -0.06 -2.78 2.04; H10 -0.06 -3.67 2.68; C11 -1.27 -2.29 1.46; H12 -2.21 -2.74 1.91; Co(s) -1.31 -0.83 0.20; Co(s) 1.24 -0.83 -0.04; Co(s) -0.06 1.37 0.02; Co(s) 2.45 -3.05 0.07; Co(s) 4.92 -3.02 0.02; Co(s) 3.70 -0.83 0.08; Co(s) -0.05 -3.08 0.03; Co(s) -2.53 -3.01 0.02"}, "doubts": ["Some of these results are doubtful; see the notes after them."], "notes_on_the_results": {"doubts": ["It changes the cell's moment by -4.5 μB in rev-vdW-DF2, but by -1.7 in r²SCAN+rVV10, so their magnetic states may differ."]}, "run_times": ["a search for a fragment's poses with the learned potential PET-MAD (76 atoms): 763 s on 16 vCPUs (AMD EPYC).", "relaxations with a learned potential, and not DFT (76 atoms): 22 s on one shared H100.", "rev-vdW-DF2 relaxation of a slab, 5 runs (64 to 76 atoms): 82 to 275 s each on 16 vCPUs (AMD EPYC, Intel Xeon).", "rev-vdW-DF2 single point on a slab, with a search for lower electronic states, 3 runs (64 to 76 atoms): 138 to 294 s each on 16 vCPUs (AMD EPYC, Intel Xeon).", "r²SCAN+rVV10 single point on a slab, with a search for lower electronic states, 2 runs (64 to 76 atoms): 241 to 959 s each on 16 vCPUs (AMD EPYC, Intel Xeon).", "optB88-vdW single point on a slab, with a search for lower electronic states, 2 runs (64 to 76 atoms): 188 to 277 s each on 16 vCPUs (AMD EPYC, Intel Xeon).", "RPBE single point on a slab, with a search for lower electronic states, 2 runs (64 to 76 atoms): 124 to 245 s each on 16 vCPUs (AMD EPYC, Intel Xeon).", "rev-vdW-DF2 force constants of an adsorbate by finite differences in the DFT code, 2 runs (76 atoms): 709 to 725 s each on 16 vCPUs (AMD EPYC)."]}